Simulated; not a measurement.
{"formula": "MgRuSi", "space_group": "P4/nmm", "property": "optical response and colour of a metal", "method": {"name": "r²SCAN", "program": "dft", "known_error": "In our tests on 21 metals, its reflectance near 633 nm missed the measured one by 4 percentage points in the median, but by 19 to 28 in copper, TiN and AuAl₂, and in an earlier test by 38 in VN."}, "notes": ["The spectrum is that of independent particles, without local fields or spin–orbit coupling. The free electrons' damping isn't calculated, but taken as 0.1 eV. The transitions between bands are smeared by 0.1 eV, and their lifetimes, which would smooth peaks and dips, are left out.", "A reflectance is a flat surface's at normal incidence, and the colour is that of its mirror reflection in daylight. They and ε are means over polarisations. The film is free-standing and has that mean ε, and the sunlight is AM1.5G. The sphere is far smaller than the wavelength, and a value for a range is a mean over photon energy.", "The lowest plasmon is taken as the first energy at which ε₁ rises through zero with an ε₂ under 2, or under 5 if that zero is sharp. The strongest peak of energy loss can lie far higher. Over 8 eV ε₁ often grazes zero, so the plasmon can be many eV wide, and another zero could have counted. Its energy hasn't been tested against measurement."], "caution": "The crystal's structure or ground state is in some doubt; see the notes after the results.", "structure": {"origin_choice": 2, "cell": {"a": 4.122, "c": 5.882}, "sites": [["Mg", "2c", 0.25, 0.25, 0.3244], ["Ru", "2a", 0.75, 0.25, 0], ["Si", "2c", 0.25, 0.25, 0.7958]], "relaxed_in": "r²SCAN", "starting_structure": "a calculated one, made by putting other elements into a structure from the Materials Project or the Crystallography Open Database and relaxing it with the learned potential PET-OMat"}, "values": {"unscreened_plasma_energy_of_free_electrons_eV": 3.37, "least_unscreened_plasma_energy_over_polarisations_eV": 2.03, "polarisation_of_plasmon_and_onset": "across c", "lowest_plasmon_eV": 19.63, "interband_onset_eV": null, "reflectance_percent": {"450 nm": 46, "550 nm": 54, "633 nm": 52, "650 nm": 52}, "permittivity_at_633_nm": {"ε1": 1.1, "ε2": 18}, "interband_ε2": {"0.5 eV": 3.4, "0.75 eV": 9.1, "1 eV": 15, "1.25 eV": 17, "1.5 eV": 36, "2 eV": 18, "3 eV": 11, "5 eV": 7.4}, "colour_CIELAB": {"L*": 77, "a*": -2, "b*": 7, "C*": 7}, "sunlight_absorbed_by_an_opaque_piece_percent": 49, "daylight_through_a_10_nm_film_percent": 28, "width_of_hyperbolic_range_eV": 0.05, "absorption_of_a_small_sphere_in_water_um2_per_um3": {"400 to 700 nm": 19, "700 to 1350 nm": 4.4}, "mean_interband_ε2_from_800_to_2500_nm": 16}, "ground_state": {"method": "r²SCAN", "program": "dft", "energy_above_hull_meV_per_atom": 11, "magnetic_order": "none"}, "notes_on_the_results": {"notes": ["The free electrons' plasma energy is 3.37 eV (3.9 across c and 2.0 along c). The plasmon is given for light polarised across c, where the crystal conducts best. That polarisation's ε₁ first rises through zero at 0.67 eV, but with an ε₂ of 14 that is too damped to count as a plasmon. The lowest zero that is sharp, or has little loss, is the plasmon at 19.63 eV.", "Up to 8 eV, the mean ε₂ of the transitions between bands has local peaks of 36 at 1.5 eV, 9.1 at 4.1 eV and 8.9 at 5.9 eV. For light polarised across c, the ε₂ of the transitions between bands is already over 1 at 0.3 eV, the lowest energy that is looked at, so no onset is given. A clear window, in which it stays under 1 just above the plasmon, is looked for only where the plasmon lies under 5 eV.", "At 633 nm, by axis, ε is 6.3 + 16i across c and −9.4 + 22i along c. Depending on the polarisation, it reflects 45% across c and 64% along c, a contrast of 19 points.", "Between 0.5 and 5 eV, a small sphere of it in water absorbs with its most prominent peak at 3.62 eV, where its cross-section for each volume is 34 μm² per μm³ and ε is 0.19 + 7.9i for the polarisation that absorbs most. By 5 eV that cross-section has risen further, to 47. The sphere's plasmon needs ε₁ near −3.5 and a small ε₂.", "From 0.52 eV to 0.57 eV the crystal is hyperbolic: ε₁ is negative for one polarisation and positive for another, and in both larger in size than ε₂. The loss matters least at 0.54 eV, where ε is −20 + 14i across c and 6.5 + 4.1i along c. Its lower end is set by the positive ε₁, and just beyond it ε is 4.6 + 5.0i along c. Its upper end is set by the negative ε₁, and just beyond it ε is −13 + 14i across c.", "The remaining notes are on the crystal's structure and ground state.", "The crystal lies 11 meV per atom above another structure of this formula, one from OQMD in space group Pnma."]}, "run_times": {"this_property": ["r²SCAN single point with independent-particle optics (6 atoms, 576 k-points, 73 bands, k·p interpolation between the k-points): 46 s on 4 vCPUs (AMD EPYC)."]}}